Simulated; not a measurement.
{"material": "ZnO with Na on 4.17% of the cation sites and Sc on 4.17% of the cation sites, stress-free", "wanted": "its permittivity, stiffness and piezoelectric constants", "series": ["ZnO with 2 Na on cation sites and 2 X on cation sites, in a cell of 48 formula units, stress-free: the element X changes", "ZnO with n Na on cation sites and n Sc on cation sites, in a cell of 48 formula units, stress-free: the number n changes"], "method": "Plane-wave PAW DFT in our DFT code, at 0 K, in a neutral periodic cell of 48 formula units, Zn44Na2Sc2O48, with a smooth cutoff centred at 570 eV (510 in HSE06). Structures were searched with the learned potential PET-MAD, and relaxed on the forces of r²SCAN+rVV10. The cations are in one fixed quasi-random arrangement. The cell's a and c are relaxed, and it keeps its hexagonal shape. Values in r²SCAN, PBEsol, LDA and HSE06 are each relaxed again in that functional, on its own lattice. Gaps are between the last filled and the first empty level on four k-points that include Γ, after a search for lower electronic states. Optical permittivities and Born charges are by perturbation theory, on k-points that our DFT code refines. The ions' harmonic response, the stiffness and the Berry phases are by finite differences on a shifted 2×2×2 k-mesh, and in HSE06 on those four points.", "definitions": "Permittivities are relative and at fixed strain, stiffnesses are at fixed field, and piezoelectric constants are the proper ones. All are those of one domain, with no part from moving walls, hopping defects or a change of phase. Axis 3 is c, from a cation to the anion that it bonds along c, and the tensors are averaged about it. d33f = e33/C33 and e31f = e31 − e33·C13/C33 are a clamped film's, kt² = e33²/(e33² + ε₀·ε33·C33), and the sound speed is the longitudinal one at open circuit. The effective polar frequency is that at which one vibration with all the Born charges' strength would give the ions' part of the permittivity. The shifts are means along axis 3, for a field or a strain along it, and linearity is tested only there. Coordinations are Hoppe's effective ones.", "known_errors": ["Mean errors of r²SCAN+rVV10 against measurements at room temperature, with marks that were set beforehand: undoped wurtzites' stiffness, 5% on 15 values (mark 10%); undoped wurtzites' piezoelectric constants, 17% on 6 values (mark 20%); undoped wurtzites' static permittivity, 8% on 5 values (mark 15%); d33 in wurtzite alloys other than AlScN, 57% on 4 values (mark 30%), which misses; their gain in d33, 37% on 6 changes with doping (mark 50%); wurtzites' optical permittivity, 12% on 11 values (mark 10%) and 37% on 5 changes with doping (mark 50%), which misses.", "For ZnO and its alloys alone, the sizes were off by these amounts: static permittivity +12 to +18% (2 values); constants e +9 to +43% (3 values); constants d +71 to +122% (2 values); stiffness −19 to +14% (5 values); optical permittivity +13 to +20% (7 values).", "Most alloys' measured values are films' or resonators', and laboratories differ by up to about half, so that error may not all be the method's. Strained films, GaN's piezoelectric constants and hosts other than AlN, GaN and ZnO weren't checked against measurements.", "Against denser k-meshes, in three alloys, the semilocal permittivities, stiffnesses and e33 moved by 0.2% at most, and the shears' e by under 2%.", "In 8 polar cells VASP, along our DFT code's patterns of shifts, differed on average by 12.6% in the ions' part of ε33, 1.2% in e33 and 0.3% in C33.", "In 12 nitride alloys, the standard deviation between two or three quasi-random arrangements was 0 to 8% in e33, 1 to 12% in d33f and 0 to 5% in ε33."], "phases": {"wurtzite": {"static_permittivity_33": {"r²SCAN+rVV10": 9.68, "r²SCAN": 9.79, "PBEsol": 10.76, "LDA": 10.09, "HSE06": 9.28}, "static_permittivity_11": {"r²SCAN+rVV10": 8.52, "r²SCAN": 8.62, "PBEsol": 9.57, "LDA": 9.01, "HSE06": 8.07}, "optical_permittivity_33": {"r²SCAN+rVV10": 4.27, "r²SCAN": 4.23, "PBEsol": 4.97, "LDA": 4.82, "HSE06": 3.7}, "optical_permittivity_11": {"r²SCAN+rVV10": 4.21, "r²SCAN": 4.16, "PBEsol": 4.88, "LDA": 4.74, "HSE06": 3.64}, "e33_C_per_m2": {"r²SCAN+rVV10": 1.44, "r²SCAN": 1.36, "PBEsol": 1.32, "LDA": 1.4, "HSE06": 1.25}, "e31_C_per_m2": {"r²SCAN+rVV10": -0.64, "r²SCAN": -0.61, "PBEsol": -0.61, "LDA": -0.66, "HSE06": -0.55}, "e15_C_per_m2": {"r²SCAN+rVV10": -0.49, "r²SCAN": -0.46, "PBEsol": -0.46, "LDA": -0.5, "HSE06": -0.41}, "d33_pm_per_V": {"r²SCAN+rVV10": 16.4, "r²SCAN": 14.7, "PBEsol": 14.5, "LDA": 14.7, "HSE06": 12.3}, "d31_pm_per_V": {"r²SCAN+rVV10": -7.6, "r²SCAN": -6.9, "PBEsol": -6.9, "LDA": -7.0, "HSE06": -5.6}, "d15_pm_per_V": {"r²SCAN+rVV10": -13.9, "r²SCAN": -12.6, "PBEsol": -13.2, "LDA": -13.7, "HSE06": -9.9}, "d33f_pm_per_V": {"r²SCAN+rVV10": 7.41, "r²SCAN": 7.03, "PBEsol": 6.89, "LDA": 6.7, "HSE06": 6.42}, "e31f_C_per_m2": {"r²SCAN+rVV10": -1.49, "r²SCAN": -1.37, "PBEsol": -1.34, "LDA": -1.45, "HSE06": -1.2}, "thickness_coupling_kt2_percent": {"r²SCAN+rVV10": 11.0, "r²SCAN": 9.9, "PBEsol": 8.7, "LDA": 9.5, "HSE06": 8.9}, "C33_GPa": {"r²SCAN+rVV10": 194, "r²SCAN": 193, "PBEsol": 191, "LDA": 209, "HSE06": 194}, "C11_GPa": {"r²SCAN+rVV10": 200, "r²SCAN": 199, "PBEsol": 192, "LDA": 210, "HSE06": 202}, "C12_GPa": {"r²SCAN+rVV10": 128, "r²SCAN": 123, "PBEsol": 119, "LDA": 133, "HSE06": 116}, "C13_GPa": {"r²SCAN+rVV10": 114, "r²SCAN": 109, "PBEsol": 105, "LDA": 119, "HSE06": 101}, "C44_GPa": {"r²SCAN+rVV10": 36, "r²SCAN": 37, "PBEsol": 35, "LDA": 36, "HSE06": 41}, "sound_speed_along_c_km_per_s": {"r²SCAN+rVV10": 6.29, "r²SCAN": 6.28, "PBEsol": 6.19, "LDA": 6.38, "HSE06": 6.28}, "gap_eV": {"r²SCAN+rVV10": 1.35, "r²SCAN": 1.39, "PBEsol": 0.87, "LDA": 0.96, "HSE06": 2.63}, "lattice_constants_A": {"r²SCAN+rVV10": [3.251, 5.199], "r²SCAN": [3.261, 5.216], "PBEsol": [3.254, 5.219], "LDA": [3.212, 5.157], "HSE06": [3.274, 5.229]}, "what_explains_them_in_r²SCAN+rVV10": {"c_over_a": 1.599, "mean_u": 0.3821, "least_and_most_buckling_of_a_column_A": [0.48, 0.65], "volume_per_cation_site_A3": 23.79, "density_g_per_cm3": 5.497, "by_element": {"Zn": {"coordination": 4.0, "bond_A": 1.967, "bader_charge_e": 1.29, "born_charge_11_33_e": [2.07, 2.12], "shift_against_O_pm_per_MV_per_cm": 0.34, "shift_against_O_pm_per_percent_of_strain": 1.35}, "Na": {"coordination": 4.0, "bond_A": 2.196, "bader_charge_e": 0.85, "born_charge_11_33_e": [1.01, 1.05], "shift_against_O_pm_per_MV_per_cm": 0.1, "shift_against_O_pm_per_percent_of_strain": 2.12}, "Sc": {"coordination": 4.0, "bond_A": 1.989, "bader_charge_e": 2.02, "born_charge_11_33_e": [3.16, 3.38], "shift_against_O_pm_per_MV_per_cm": 0.47, "shift_against_O_pm_per_percent_of_strain": 2.94}, "O": {"coordination": 3.9, "bond_A": 1.972, "bader_charge_e": -1.3, "born_charge_11_33_e": [-2.08, -2.13]}}, "effective_polar_frequency_11_33_per_cm": [406, 372], "ions'_part_of_the_permittivity_33": {"linear": 5.41, "between fields of ±1 MV/cm": 5.41}, "with_the_ions_clamped": {"e33_C_per_m2": -0.65, "C33_GPa": 296}, "ions'_part_of_e33_C_per_m2": {"linear": 2.09, "between strains of ±0.5%": 2.09}}}}, "changes": {"from": "ZnO, stress-free", "the wurtzite phase's static permittivity along c": {"r²SCAN+rVV10": 0.16, "r²SCAN": 0.14, "PBEsol": -0.1, "LDA": -0.02, "HSE06": 0.24, "methods_agree_on_the_sign": "no"}, "the wurtzite phase's e33, in C/m²": {"r²SCAN+rVV10": 0.11, "r²SCAN": 0.1, "PBEsol": 0.07, "LDA": 0.08, "HSE06": 0.09, "methods_agree_on_the_sign": "yes"}, "the wurtzite phase's d33 with its plane clamped, in pm/V": {"r²SCAN+rVV10": 1.46, "r²SCAN": 1.32, "PBEsol": 1.14, "LDA": 1.19, "HSE06": 1.12, "methods_agree_on_the_sign": "yes"}, "the wurtzite phase's thickness coupling kt², in %": {"r²SCAN+rVV10": 2.4, "r²SCAN": 2.1, "PBEsol": 1.8, "LDA": 2.0, "HSE06": 1.8, "methods_agree_on_the_sign": "yes"}, "the wurtzite phase's C33, in GPa": {"r²SCAN+rVV10": -29, "r²SCAN": -28, "PBEsol": -26, "LDA": -30, "HSE06": -25, "methods_agree_on_the_sign": "yes"}}, "r²SCAN+rVV10_structure_of_the_wurtzite_phase": {"cell_A": [[9.753, 0.0, 0.0], [0.0, 11.262, 0.0], [0.0, 0.0, 10.398]], "fractional_positions": {"Zn": "0.0006 0.0021 0.9986; 0.1670 0.2500 0.9966; 0.0008 0.1665 0.2503; 0.1605 0.4134 0.2465; 0.0007 0.9994 0.4998; 0.1640 0.2480 0.5015; 0.0010 0.1670 0.7488; 0.1664 0.4166 0.7527; 0.9997 0.4999 0.9993; 0.1653 0.7501 0.9977; 0.0042 0.6666 0.2530; 0.1657 0.9184 0.2485; 0.9927 0.4991 0.5050; 0.1616 0.7538 0.5024; 0.9993 0.6648 0.7496; 0.1652 0.9170 0.7512; 0.3325 0.0006 0.9949; 0.5010 0.2477 0.9997; 0.3315 0.1676 0.2476; 0.5025 0.4098 0.2431; 0.5024 0.2465 0.4993; 0.3348 0.1641 0.7486; 0.3323 0.5001 0.0099; 0.4969 0.7507 0.9938; 0.3287 0.6724 0.2486; 0.4983 0.9221 0.2485; 0.5020 0.7545 0.5070; 0.3302 0.6676 0.7511; 0.4996 0.9183 0.7507; 0.6676 0.0003 0.9982; 0.8333 0.2479 0.9988; 0.6687 0.1634 0.2497; 0.8369 0.4116 0.2506; 0.6675 0.9989 0.5005; 0.8326 0.2475 0.5017; 0.6655 0.1643 0.7478; 0.8333 0.4146 0.7517; 0.6684 0.4973 0.9980; 0.8377 0.7531 0.9966; 0.8366 0.9219 0.2523; 0.6724 0.4978 0.5071; 0.8356 0.7524 0.5046; 0.6697 0.6677 0.7548; 0.8354 0.9186 0.7499", "Na": "0.3346 0.0042 0.4976; 0.4984 0.4160 0.7575", "Sc": "0.3311 0.4988 0.4898; 0.6672 0.6693 0.2484", "O": "0.9996 0.0021 0.1879; 0.1638 0.2505 0.1863; 0.9988 0.1664 0.4403; 0.1574 0.4178 0.4382; 0.0002 0.0012 0.6902; 0.1670 0.2515 0.6916; 0.0003 0.1676 0.9388; 0.1681 0.4188 0.9430; 0.9977 0.5017 0.1901; 0.1648 0.7501 0.1878; 0.9973 0.6636 0.4421; 0.1514 0.9093 0.4326; 0.0001 0.4986 0.6933; 0.1639 0.7501 0.6918; 0.9996 0.6657 0.9404; 0.1644 0.9155 0.9433; 0.3322 0.0006 0.1877; 0.5032 0.2453 0.1909; 0.3315 0.1899 0.4308; 0.5069 0.4192 0.4382; 0.3317 0.9967 0.7091; 0.5005 0.2354 0.6840; 0.3333 0.1680 0.9416; 0.4986 0.4174 0.9695; 0.3320 0.5012 0.2061; 0.4974 0.7500 0.1877; 0.3338 0.6710 0.4406; 0.5175 0.9074 0.4319; 0.3171 0.5082 0.6768; 0.5006 0.7479 0.6954; 0.3318 0.6643 0.9419; 0.5015 0.9162 0.9432; 0.6691 0.9979 0.1879; 0.8338 0.2485 0.1893; 0.6694 0.1646 0.4387; 0.8330 0.4135 0.4394; 0.6683 0.9963 0.6907; 0.8336 0.2490 0.6913; 0.6676 0.1659 0.9392; 0.8345 0.4153 0.9428; 0.6705 0.5005 0.1946; 0.8368 0.7520 0.1909; 0.6683 0.6654 0.4397; 0.8341 0.9153 0.4405; 0.6820 0.5085 0.6902; 0.8349 0.7519 0.6931; 0.6685 0.6672 0.9489; 0.8347 0.9176 0.9403"}}, "run_times": ["one phase's search with PET-MAD, and its r²SCAN+rVV10 relaxations in our DFT code, 2 runs (96 atoms): 105 to 128 s each on 8 vCPUs (AMD EPYC, Intel Xeon).", "r²SCAN+rVV10 relaxations and responses to fields and strains, for 1 phase, in our DFT code (96 atoms): 3,303 s on 16 vCPUs (AMD EPYC).", "the phases relaxed again in r²SCAN, in our DFT code, with steps from PET-MAD (96 atoms): 76 s on 8 vCPUs (Intel Xeon).", "r²SCAN relaxations and responses to fields and strains, for 1 phase, in our DFT code (96 atoms): 2,630 s on 16 vCPUs (AMD EPYC).", "the phases relaxed again in PBEsol, in our DFT code, with steps from PET-MAD (96 atoms): 99 s on 8 vCPUs (Intel Xeon).", "PBEsol relaxations and responses to fields and strains, for 1 phase, in our DFT code (96 atoms): 4,293 s on 16 vCPUs (Intel Xeon).", "the phases relaxed again in LDA, in our DFT code, with steps from PET-MAD (96 atoms): 84 s on 8 vCPUs (Intel Xeon).", "LDA relaxations and responses to fields and strains, for 1 phase, in our DFT code (96 atoms): 2,620 s on 16 vCPUs (Intel Xeon).", "HSE06 relaxations and responses to fields and strains, for 1 phase, in our DFT code (96 atoms): 10,155 s on 16 vCPUs (AMD EPYC)."]}